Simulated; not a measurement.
{"formula": "BaLa2MgO5", "space_group": "Immm", "property": "infrared spectrum", "method": {"name": "r²SCAN, from the harmonic vibrations at Γ and the Born charges", "program": "dft", "known_error": "In our tests of r²SCAN on 200 measured infrared and Raman lines of 41 crystals, half of the frequencies were within 1.6% and nine in ten within 7%, soft ones worst, but no intensity was compared with a measurement."}, "notes": ["By symmetry, the optical modes are 3Ag + B1g + 2B2g + 3B3g, seen in Raman spectra alone; 5B1u + 5B2u + 4B3u, seen in infrared spectra alone; and Au, seen in neither.", "Only a few kinds of bond are examined in naming a mode's motion, so it may also stretch others.", "The lines are at their harmonic, transverse frequencies. Stability away from Γ wasn't calculated. Intensities are areas, averaged over directions and for a mole of the formula as it's written. A relative one has the largest as 100, and is null where symmetry forbids the line. Brackets give the direction of the field that is absorbed. Only the main shares of the kinetic energy are given.", "The remaining notes are on the crystal's structure and ground state.", "The gap in r²SCAN is typically 20 to 30% too narrow, by our tests."], "caution": "Some of these results are doubtful; see the notes after them.", "values": {"infrared_active_lines": 14, "strongest_line_cm-1": 250, "its_intensity_km_per_mol": 2194, "total_intensity_km_per_mol": 7446, "highest_polar_longitudinal_frequency_cm-1": 723, "lines": [{"frequency_cm-1": 15, "symmetry": "B3u (∥ a)", "relative_intensity": 5, "raman_active": false, "kinetic_energy": "Ba 73%, La 19%"}, {"frequency_cm-1": 49, "symmetry": "B2u (∥ b)", "relative_intensity": 10, "raman_active": false, "kinetic_energy": "Ba 62%, La 21%"}, {"frequency_cm-1": 99, "symmetry": "B1u (∥ c)", "relative_intensity": 7, "raman_active": false, "kinetic_energy": "Ba 72%"}, {"frequency_cm-1": 122, "symmetry": "B2u (∥ b)", "relative_intensity": 10, "raman_active": false, "kinetic_energy": "O 62%, Mg 28%"}, {"frequency_cm-1": 127, "symmetry": "B2g", "relative_intensity": null, "raman_active": true, "kinetic_energy": "La 100%"}, {"frequency_cm-1": 155, "symmetry": "B3g", "relative_intensity": null, "raman_active": true, "kinetic_energy": "O 99%"}, {"frequency_cm-1": 160, "symmetry": "B2u (∥ b)", "relative_intensity": 7, "raman_active": false, "kinetic_energy": "O 68%, Mg 21%"}, {"frequency_cm-1": 170, "symmetry": "Ag", "relative_intensity": null, "raman_active": true, "kinetic_energy": "La 100%"}, {"frequency_cm-1": 190, "symmetry": "B3u (∥ a)", "relative_intensity": 61, "raman_active": false, "kinetic_energy": "O 60%, La 28%"}, {"frequency_cm-1": 209, "symmetry": "B3g", "relative_intensity": null, "raman_active": true, "kinetic_energy": "La 98%"}, {"frequency_cm-1": 221, "symmetry": "Au", "relative_intensity": null, "raman_active": false, "kinetic_energy": "O 100%"}, {"frequency_cm-1": 250, "symmetry": "B1u (∥ c)", "relative_intensity": 100, "raman_active": false, "kinetic_energy": "O 64%, Mg 25%", "motion": "stretches Mg–O"}, {"frequency_cm-1": 258, "symmetry": "B2u (∥ b)", "relative_intensity": 84, "raman_active": false, "kinetic_energy": "O 56%, Mg 29%", "motion": "stretches Mg–O"}, {"frequency_cm-1": 259, "symmetry": "B2g", "relative_intensity": null, "raman_active": true, "kinetic_energy": "O 100%"}, {"frequency_cm-1": 288, "symmetry": "B1g", "relative_intensity": null, "raman_active": true, "kinetic_energy": "O 100%"}, {"frequency_cm-1": 317, "symmetry": "B1u (∥ c)", "relative_intensity": 6, "raman_active": false, "kinetic_energy": "Mg 62%, La 22%"}, {"frequency_cm-1": 333, "symmetry": "B3g", "relative_intensity": null, "raman_active": true, "kinetic_energy": "O 98%", "motion": "stretches Mg–O"}, {"frequency_cm-1": 355, "symmetry": "B3u (∥ a)", "relative_intensity": 25, "raman_active": false, "kinetic_energy": "O 52%, Mg 47%"}, {"frequency_cm-1": 361, "symmetry": "B1u (∥ c)", "relative_intensity": 11, "raman_active": false, "kinetic_energy": "O 97%"}, {"frequency_cm-1": 388, "symmetry": "B2u (∥ b)", "relative_intensity": 0, "raman_active": false, "kinetic_energy": "O 86%"}, {"frequency_cm-1": 402, "symmetry": "Ag", "relative_intensity": null, "raman_active": true, "kinetic_energy": "O 100%"}, {"frequency_cm-1": 450, "symmetry": "Ag", "relative_intensity": null, "raman_active": true, "kinetic_energy": "O 100%", "motion": "stretches Mg–O"}, {"frequency_cm-1": 556, "symmetry": "B1u (∥ c)", "relative_intensity": 0, "raman_active": false, "kinetic_energy": "O 97%"}, {"frequency_cm-1": 698, "symmetry": "B3u (∥ a)", "relative_intensity": 12, "raman_active": false, "kinetic_energy": "O 65%, Mg 35%", "motion": "stretches Mg–O"}]}, "structure": {"cell": {"a": 3.89, "b": 6.054, "c": 11.904}, "sites": [["Ba", "2a", 0, 0, 0], ["La", "4j", 0.5, 0, 0.2959], ["Mg", "2c", 0.5, 0.5, 0], ["O", "2d", 0.5, 0, 0.5], ["O", "8l", 0, 0.241, 0.3584]], "relaxed_in": "r²SCAN", "starting_structure": "a calculated one, made by putting other elements into a structure from the Materials Project or the Crystallography Open Database and relaxing it with the learned potential PET-OMat"}, "ground_state": {"method": "r²SCAN", "program": "dft", "energy_above_hull_meV_per_atom": 20, "magnetic_order": "none"}, "notes_on_the_results": {"notes": ["The second strongest line, at 258 cm⁻¹, is 84% as strong as the strongest, so a small error could make them change places.", "The Born charges, as means over directions and each element's atoms, are 2.82 for Ba, 3.94 for La, 2.05 for Mg and −2.55 for O. A line's dipole needn't follow from the mean Born charges, since their principal values run from −3.60 to −1.90 for O.", "The polar mode at 15 cm⁻¹ is so soft that a small error in the forces would move it far.", "The lowest vibration at Γ, at 15 cm⁻¹, is too near zero to tell whether the crystal would distort."]}, "run_times": {"this_property": ["r²SCAN DFPT Γ-point phonons, permittivity and Born charges with their ground state (9 atoms, 64 k-points, further k-points of its own for the field's response): 15 s on 16 vCPUs (AMD EPYC).", "r²SCAN DFPT Γ-point phonons with their ground state (9 atoms, 240 k-points): 26 s on 16 vCPUs (AMD EPYC).", "Together these used 11 vCPU-minutes."]}}